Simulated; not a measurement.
{"material": "amorphous Mg₀.₇Si₀.₃O₀.₉₅N₀.₂₄ on InAlAs₂", "family": "amorphous insulators on silicon, germanium and other cubic channels", "design": {"channel": "InAlAs2", "host": "Mg", "guest": "Si", "share": 0.3, "nitrogen": 0.2}, "what": "one periodic stack of amorphous Mg₀.₇Si₀.₃O₀.₉₅N₀.₂₄ and InAlAs₂(001), with two interfaces", "formula": "Al24In24Mg58As40N22O87Si25", "method": "A stack is periodic, with two abrupt interfaces on InAlAs₂(001), and has no native oxide, interlayer, hydrogen or fixed charge. Both of the channel's faces end in Al and In. The insulator has just enough extra anions to take the electrons of the faces' cut bonds. The channel is an unstrained, ordered cell of eight atoms, and not a random alloy. The insulator was melted and quenched between the faces by the learned potential PET-MAD, with every mass set to 25 u, under restraints that keep the channel whole, its back bonds free of anions, the anions apart and the film unpolarised. Then r²SCAN relaxed it for up to about eight steps at one k-point, with the channel's inner planes held, and lined up the two sides by the potentials at their atoms. The insulator's edges are medians over 6 cells of the glass alone, which PET-MAD quenched and r²SCAN relaxed. They are from PBE0 with 1/ε∞ of exact exchange, in one snapshot of PET-MAD's zero-point and 300 K vibrations. The channel's edges are HSE06's at r²SCAN's lattice, with the valence edge raised as spin–orbit coupling raises r²SCAN's. The code is our DFT code, but for the channel's lattice and spin–orbit shift and the glass's ε∞, which are VASP's.", "check_against_measurements": {"summary": "This method failed its check, against internal photoemission from one group on 12 channels and photoemission from seven groups on silicon. Between channels, a change in the insulator's conduction edge over the channel's valence edge was 0.68 eV off (root mean square), where 0.5 was allowed and predicting no change gives 0.70. A change of insulator was 0.69 eV off for electrons, against 0.64, and 0.87 for holes, against 0.92. Without silica, both were about twice as far off as predicting no change. Against internal photoemission, the conduction edges of insulators other than silica lay 0.5 eV too low on silicon, on average, and 0.5 eV too high on germanium. Barriers for holes were 0.7 eV too high on average, and Al₂O₃'s and HfO₂'s on silicon 0.9 to 2.3 eV too high. Nine of the alloy channels weren't compared, SiGe among them. The channel's gap, which the barrier for electrons subtracts, is unchecked, as are the density, the permittivity and the bonds.", "properties": {}}, "caveats": ["The potential feels no long-range field, and it sets where the ions near the interface end up, and so the interface's dipole. Melting eight pairs again in r²SCAN moved their mean barriers by up to 0.7 eV, and the standard errors leave that out.", "A stack has a gap if r²SCAN gives it over 0.3 eV at its one k-point. The others are averaged in, and the mean is unsound if they are the majority.", "By our own rule, a cell is partly crystallised if its cations' strongest Bragg peak is over half a perfect crystal's. Glassy ones have 0.15 to 0.4 of it, and some lie between.", "The hybrid's gaps of these glasses can miss those of real films by about 2 eV either way. Silica's is 9.9 eV against a measured 8.9 (Afanas'ev and Stesmans, 2000)."], "this_stack": {"electron_barrier_ev": 1.502, "hole_barrier_ev": 2.515, "r2scan_gap_at_one_k_point_ev": 1.963}, "mean_of_all_stacks": {"electron_barrier_ev": 1.688, "hole_barrier_ev": 2.33, "percent_with_a_gap": 90.0}, "partly_crystallised": false, "strongest_bragg_peak_of_the_cations": 0.17, "mean_atom_of_the_channel_faces": {"bonds_to_insulator_anions": 1.938, "bonds_to_insulator_cations": 0.438, "bonds_along_the_face": 0.0, "share_with_under_four_bonds": 0.062}, "largest_force_left_ev_angstrom": 0.091, "quench_ps": 14.4, "structure_from_learned_potential": {"lattice_angstrom": [[11.771, 0.0, 0.0], [0.0, 11.771, 0.0], [0.0, 0.0, 34.386]], "sites_fractional": [["Al", 0.0082, 0.0467, 0.4346], ["In", 0.2591, 0.2032, 0.4267], ["Al", 0.0369, 0.4925, 0.4352], ["In", 0.2304, 0.7226, 0.42], ["Al", 0.5314, 0.9983, 0.4336], ["In", 0.7235, 0.2172, 0.4165], ["Al", 0.5175, 0.5134, 0.4361], ["In", 0.7493, 0.7237, 0.4308], ["As", 0.1328, 0.3625, 0.3876], ["As", 0.4051, 0.1031, 0.3843], ["As", 0.1017, 0.8825, 0.3912], ["As", 0.3977, 0.6232, 0.3854], ["As", 0.6048, 0.3779, 0.3862], ["As", 0.8943, 0.1295, 0.3805], ["As", 0.6263, 0.8651, 0.3877], ["As", 0.9016, 0.6128, 0.3904], ["Al", 0.0075, 0.2574, 0.3414], ["In", 0.2454, 0.9929, 0.3436], ["Al", 0.9969, 0.75, 0.3448], ["In", 0.2542, 0.4995, 0.3434], ["Al", 0.4989, 0.2506, 0.3422], ["In", 0.7509, 0.9964, 0.3424], ["Al", 0.5034, 0.7525, 0.3428], ["In", 0.7528, 0.4996, 0.345], ["As", 0.1142, 0.125, 0.2995], ["As", 0.3858, 0.375, 0.2995], ["As", 0.1142, 0.625, 0.2995], ["As", 0.3858, 0.875, 0.2995], ["As", 0.6142, 0.125, 0.2995], ["As", 0.8858, 0.375, 0.2995], ["As", 0.6142, 0.625, 0.2995], ["As", 0.8858, 0.875, 0.2995], ["Al", 0.0, 0.0, 0.2567], ["In", 0.25, 0.25, 0.2567], ["Al", 0.0, 0.5, 0.2567], ["In", 0.25, 0.75, 0.2567], ["Al", 0.5, 0.0, 0.2567], ["In", 0.75, 0.25, 0.2567], ["Al", 0.5, 0.5, 0.2567], ["In", 0.75, 0.75, 0.2567], ["As", 0.1142, 0.375, 0.2139], ["As", 0.3858, 0.125, 0.2139], ["As", 0.1142, 0.875, 0.2139], ["As", 0.3858, 0.625, 0.2139], ["As", 0.6142, 0.375, 0.2139], ["As", 0.8858, 0.125, 0.2139], ["As", 0.6142, 0.875, 0.2139], ["As", 0.8858, 0.625, 0.2139], ["Al", 0.0, 0.25, 0.1712], ["In", 0.25, 0.0, 0.1712], ["Al", 0.0, 0.75, 0.1712], ["In", 0.25, 0.5, 0.1712], ["Al", 0.5, 0.25, 0.1712], ["In", 0.75, 0.0, 0.1712], ["Al", 0.5, 0.75, 0.1712], ["In", 0.75, 0.5, 0.1712], ["As", 0.1142, 0.125, 0.1284], ["As", 0.3858, 0.375, 0.1284], ["As", 0.1142, 0.625, 0.1284], ["As", 0.3858, 0.875, 0.1284], ["As", 0.6142, 0.125, 0.1284], ["As", 0.8858, 0.375, 0.1284], ["As", 0.6142, 0.625, 0.1284], ["As", 0.8858, 0.875, 0.1284], ["Al", 0.9977, 0.0062, 0.0868], ["In", 0.2551, 0.2459, 0.0845], ["Al", 0.0074, 0.4936, 0.0849], ["In", 0.2543, 0.7418, 0.0828], ["Al", 0.493, 0.0068, 0.0864], ["In", 0.7486, 0.2537, 0.0844], ["Al", 0.4925, 0.5089, 0.0829], ["In", 0.7554, 0.7423, 0.0875], ["As", 0.1248, 0.3688, 0.0406], ["As", 0.3859, 0.1185, 0.0364], ["As", 0.1022, 0.8724, 0.0468], ["As", 0.3887, 0.6328, 0.0336], ["As", 0.6077, 0.3772, 0.0423], ["As", 0.894, 0.1362, 0.0405], ["As", 0.6096, 0.8759, 0.0497], ["As", 0.8954, 0.6248, 0.0438], ["Al", 0.0424, 0.224, 0.9937], ["In", 0.2265, 0.9914, 0.0015], ["Al", 0.9728, 0.7822, 0.9986], ["In", 0.2684, 0.4755, 0.9922], ["Al", 0.4826, 0.2696, 0.9956], ["In", 0.7761, 0.9682, 0.0159], ["Al", 0.5402, 0.773, 0.9931], ["In", 0.7378, 0.5188, 0.0047], ["N", 0.1714, 0.246, 0.9063], ["Mg", 0.5426, 0.6349, 0.9307], ["Si", 0.0049, 0.3607, 0.7025], ["Si", 0.4034, 0.8148, 0.4967], ["N", 0.587, 0.9439, 0.7625], ["O", 0.0018, 0.6835, 0.5012], ["Mg", 0.1717, 0.1973, 0.5049], ["Mg", 0.0981, 0.7794, 0.8379], ["O", 0.7171, 0.0974, 0.5263], ["O", 0.825, 0.4561, 0.62], ["Mg", 0.8754, 0.5265, 0.6736], ["O", 0.1538, 0.5783, 0.4495], ["N", 0.6303, 0.0986, 0.4554], ["Mg", 0.7991, 0.1019, 0.7691], ["O", 0.3953, 0.6517, 0.904], ["O", 0.165, 0.7466, 0.8909], ["N", 0.0475, 0.2061, 0.6082], ["O", 0.6348, 0.6576, 0.9827], ["Si", 0.7259, 0.0889, 0.8637], ["Mg", 0.7669, 0.7169, 0.9523], ["N", 0.4949, 0.1708, 0.7647], ["Mg", 0.1531, 0.0715, 0.9163], ["Si", 0.7274, 0.353, 0.6205], ["Mg", 0.5099, 0.6172, 0.7764], ["O", 0.627, 0.3488, 0.7346], ["N", 0.2021, 0.0304, 0.8587], ["O", 0.0043, 0.4253, 0.7947], ["O", 0.7674, 0.0382, 0.8204], ["O", 0.2322, 0.8918, 0.9466], ["Mg", 0.8963, 0.3128, 0.8584], ["O", 0.8034, 0.7239, 0.8383], ["N", 0.775, 0.7904, 0.489], ["O", 0.5932, 0.6188, 0.8352], ["Mg", 0.1523, 0.1468, 0.7151], ["Si", 0.5665, 0.8203, 0.7384], ["Mg", 0.264, 0.4902, 0.4806], ["O", 0.774, 0.9741, 0.8913], ["Mg", 0.3976, 0.3101, 0.503], ["O", 0.4106, 0.6654, 0.5922], ["O", 0.3873, 0.0106, 0.8061], ["Mg", 0.0583, 0.0308, 0.8252], ["Si", 0.565, 0.0627, 0.7352], ["O", 0.4302, 0.9459, 0.6234], ["Mg", 0.1927, 0.2041, 0.8499], ["O", 0.9958, 0.3122, 0.9564], ["Mg", 0.3143, 0.9288, 0.7533], ["Si", 0.3635, 0.1391, 0.7867], ["O", 0.0089, 0.4084, 0.8863], ["Mg", 0.1795, 0.8016, 0.694], ["O", 0.846, 0.9688, 0.6671], ["O", 0.0147, 0.8555, 0.703], ["Mg", 0.4385, 0.7082, 0.8522], ["Mg", 0.0614, 0.5755, 0.7608], ["O", 0.4592, 0.9212, 0.4706], ["Si", 0.0118, 0.1264, 0.5688], ["O", 0.0184, 0.2029, 0.5299], ["O", 0.9746, 0.4202, 0.4741], ["Mg", 0.6927, 0.899, 0.6538], ["O", 0.602, 0.4699, 0.9278], ["Mg", 0.9367, 0.7886, 0.6525], ["Mg", 0.8867, 0.5813, 0.8217], ["O", 0.909, 0.0398, 0.4698], ["O", 0.4324, 0.4853, 0.6413], ["O", 0.4444, 0.3806, 0.5572], ["Si", 0.9914, 0.2877, 0.7841], ["Mg", 0.7242, 0.1477, 0.5809], ["N", 0.2159, 0.6497, 0.7282], ["O", 0.9782, 0.8858, 0.8191], ["O", 0.8661, 0.3436, 0.6992], ["O", 0.4915, 0.0755, 0.56], ["Mg", 0.9369, 0.2482, 0.4825], ["Mg", 0.1701, 0.6974, 0.5117], ["O", 0.609, 0.8298, 0.8536], ["N", 0.5823, 0.0786, 0.8657], ["O", 0.0906, 0.0103, 0.5578], ["Mg", 0.4994, 0.2242, 0.8532], ["O", 0.8853, 0.0767, 0.5832], ["O", 0.6448, 0.0214, 0.6139], ["O", 0.4818, 0.0363, 0.6994], ["O", 0.8407, 0.5579, 0.9532], ["Si", 0.1172, 0.8195, 0.9289], ["O", 0.2474, 0.3239, 0.6045], ["O", 0.2657, 0.1109, 0.7555], ["O", 0.9277, 0.8509, 0.5463], ["O", 0.8892, 0.691, 0.7567], ["O", 0.7841, 0.7864, 0.622], ["Mg", 0.2768, 0.7031, 0.7831], ["Mg", 0.383, 0.8269, 0.5854], ["N", 0.8475, 0.8554, 0.9764], ["N", 0.5374, 0.3705, 0.8104], ["O", 0.2768, 0.9342, 0.6963], ["Mg", 0.2397, 0.5914, 0.9003], ["O", 0.0556, 0.2797, 0.7387], ["O", 0.2878, 0.7654, 0.4765], ["N", 0.2238, 0.8529, 0.8018], ["O", 0.5736, 0.2519, 0.9544], ["Si", 0.1582, 0.2636, 0.6345], ["N", 0.039, 0.2052, 0.8194], ["Si", 0.3612, 0.6033, 0.6316], ["Mg", 0.9591, 0.8397, 0.7643], ["Mg", 0.984, 0.3922, 0.6082], ["O", 0.231, 0.3497, 0.5088], ["N", 0.3649, 0.7039, 0.6677], ["O", 0.7737, 0.2626, 0.4758], ["O", 0.266, 0.5715, 0.5308], ["O", 0.6867, 0.124, 0.7248], ["Mg", 0.6681, 0.4688, 0.8261], ["O", 0.0498, 0.4865, 0.567], ["Mg", 0.7569, 0.5025, 0.9083], ["O", 0.4206, 0.449, 0.4672], ["O", 0.629, 0.5995, 0.4514], ["Si", 0.0863, 0.3517, 0.9218], ["N", 0.9827, 0.6278, 0.6406], ["Mg", 0.5871, 0.9345, 0.9027], ["O", 0.8535, 0.2672, 0.7757], ["Mg", 0.4106, 0.038, 0.5144], ["Si", 0.7657, 0.634, 0.7489], ["O", 0.4902, 0.7167, 0.5107], ["N", 0.427, 0.7692, 0.7446], ["N", 0.4004, 0.3743, 0.9655], ["O", 0.0401, 0.9298, 0.9146], ["O", 0.6926, 0.6701, 0.9019], ["Mg", 0.5547, 0.9658, 0.8205], ["O", 0.3307, 0.1591, 0.4863], ["Mg", 0.0119, 0.5629, 0.9519], ["O", 0.3596, 0.8869, 0.5344], ["Si", 0.9412, 0.9779, 0.7018], ["N", 0.0552, 0.7268, 0.9591], ["Si", 0.2869, 0.9373, 0.8364], ["Mg", 0.3546, 0.079, 0.666], ["N", 0.5202, 0.8315, 0.9454], ["O", 0.3797, 0.6058, 0.8116], ["Si", 0.5824, 0.3803, 0.5459], ["Mg", 0.7867, 0.4003, 0.7467], ["Mg", 0.7124, 0.2507, 0.6886], ["Mg", 0.298, 0.3585, 0.9118], ["Mg", 0.433, 0.5788, 0.5425], ["O", 0.8942, 0.9835, 0.746], ["O", 0.5746, 0.2824, 0.5086], ["O", 0.2268, 0.5697, 0.6252], ["N", 0.6705, 0.3197, 0.5778], ["N", 0.0819, 0.365, 0.6613], ["Mg", 0.0987, 0.4708, 0.8414], ["O", 0.0066, 0.8888, 0.614], ["Si", 0.0527, 0.8806, 0.5702], ["Mg", 0.365, 0.8186, 0.9198], ["Mg", 0.9215, 0.1274, 0.6413], ["O", 0.0066, 0.4965, 0.7149], ["Mg", 0.3899, 0.4476, 0.8338], ["Si", 0.8845, 0.7422, 0.517], ["O", 0.0574, 0.6254, 0.8178], ["Si", 0.3622, 0.6601, 0.7147], ["O", 0.3806, 0.8662, 0.8632], ["O", 0.7871, 0.2302, 0.6349], ["O", 0.1396, 0.7766, 0.5636], ["Mg", 0.8263, 0.8913, 0.8399], ["Mg", 0.1003, 0.6299, 0.5951], ["O", 0.7512, 0.5642, 0.7088], ["O", 0.1157, 0.107, 0.9752], ["Mg", 0.7727, 0.9741, 0.488], ["O", 0.3427, 0.2293, 0.8215], ["Si", 0.5506, 0.3016, 0.7696], ["Si", 0.6699, 0.185, 0.4938], ["Si", 0.5082, 0.0552, 0.6052], ["O", 0.789, 0.2035, 0.8751], ["Mg", 0.6489, 0.6513, 0.5063], ["Mg", 0.8887, 0.9502, 0.9303], ["O", 0.8342, 0.6342, 0.5436], ["Mg", 0.8371, 0.6319, 0.6013], ["O", 0.8042, 0.463, 0.8563], ["O", 0.4554, 0.3407, 0.8903], ["Si", 0.6779, 0.7102, 0.8565], ["O", 0.2266, 0.1829, 0.6656], ["Mg", 0.2106, 0.4294, 0.5589], ["Mg", 0.5448, 0.4793, 0.6848], ["Mg", 0.415, 0.3274, 0.6123], ["O", 0.7607, 0.531, 0.7819], ["O", 0.6431, 0.3764, 0.6572], ["N", 0.1621, 0.4745, 0.9397], ["O", 0.459, 0.1664, 0.6289], ["O", 0.0116, 0.0901, 0.6905], ["O", 0.4511, 0.5526, 0.7255], ["Mg", 0.8421, 0.9173, 0.5932], ["O", 0.6504, 0.7135, 0.7568], ["O", 0.5988, 0.5132, 0.5344], ["Mg", 0.123, 0.5451, 0.6712], ["O", 0.594, 0.8296, 0.6919], ["Mg", 0.964, 0.5222, 0.5198], ["Mg", 0.4293, 0.8664, 0.6764], ["O", 0.1056, 0.1477, 0.4531], ["O", 0.2507, 0.4602, 0.8627], ["Si", 0.5158, 0.363, 0.9332]]}, "structure_after_r2scan": {"lattice_angstrom": [[11.771, 0.0, 0.0], [0.0, 11.771, 0.0], [0.0, 0.0, 34.386]], "sites_fractional": [["Al", 0.0012, 0.0363, 0.4344], ["In", 0.2466, 0.2048, 0.428], ["Al", 0.0286, 0.5019, 0.4342], ["In", 0.2293, 0.7237, 0.4198], ["Al", 0.524, 0.9983, 0.4332], ["In", 0.7215, 0.2144, 0.4162], ["Al", 0.5106, 0.5065, 0.435], ["In", 0.7404, 0.722, 0.4307], ["As", 0.1258, 0.3641, 0.3884], ["As", 0.3972, 0.108, 0.3856], ["As", 0.102, 0.8807, 0.39], ["As", 0.3947, 0.6226, 0.3855], ["As", 0.6036, 0.3745, 0.3856], ["As", 0.8927, 0.128, 0.381], ["As", 0.6203, 0.8649, 0.3876], ["As", 0.8963, 0.6173, 0.3897], ["Al", 0.0053, 0.2559, 0.3416], ["In", 0.2456, 0.993, 0.3437], ["Al", 0.9967, 0.7504, 0.3442], ["In", 0.252, 0.4975, 0.3439], ["Al", 0.4964, 0.2485, 0.3423], ["In", 0.7496, 0.9949, 0.343], ["Al", 0.5011, 0.7509, 0.3426], ["In", 0.7513, 0.4983, 0.345], ["As", 0.1142, 0.125, 0.2995], ["As", 0.3858, 0.375, 0.2995], ["As", 0.1142, 0.625, 0.2995], ["As", 0.3858, 0.875, 0.2995], ["As", 0.6142, 0.125, 0.2995], ["As", 0.8858, 0.375, 0.2995], ["As", 0.6142, 0.625, 0.2995], ["As", 0.8858, 0.875, 0.2995], ["Al", 0.0, 0.0, 0.2567], ["In", 0.25, 0.25, 0.2567], ["Al", 0.0, 0.5, 0.2567], ["In", 0.25, 0.75, 0.2567], ["Al", 0.5, 0.0, 0.2567], ["In", 0.75, 0.25, 0.2567], ["Al", 0.5, 0.5, 0.2567], ["In", 0.75, 0.75, 0.2567], ["As", 0.1142, 0.375, 0.2139], ["As", 0.3858, 0.125, 0.2139], ["As", 0.1142, 0.875, 0.2139], ["As", 0.3858, 0.625, 0.2139], ["As", 0.6142, 0.375, 0.2139], ["As", 0.8858, 0.125, 0.2139], ["As", 0.6142, 0.875, 0.2139], ["As", 0.8858, 0.625, 0.2139], ["Al", 0.0, 0.25, 0.1712], ["In", 0.25, 0.0, 0.1712], ["Al", 0.0, 0.75, 0.1712], ["In", 0.25, 0.5, 0.1712], ["Al", 0.5, 0.25, 0.1712], ["In", 0.75, 0.0, 0.1712], ["Al", 0.5, 0.75, 0.1712], ["In", 0.75, 0.5, 0.1712], ["As", 0.1142, 0.125, 0.1284], ["As", 0.3858, 0.375, 0.1284], ["As", 0.1142, 0.625, 0.1284], ["As", 0.3858, 0.875, 0.1284], ["As", 0.6142, 0.125, 0.1284], ["As", 0.8858, 0.375, 0.1284], ["As", 0.6142, 0.625, 0.1284], ["As", 0.8858, 0.875, 0.1284], ["Al", 0.9964, 0.0072, 0.0864], ["In", 0.253, 0.2477, 0.084], ["Al", 0.0045, 0.4961, 0.0845], ["In", 0.2519, 0.7448, 0.0831], ["Al", 0.4909, 0.0092, 0.086], ["In", 0.7461, 0.2558, 0.0845], ["Al", 0.4912, 0.5098, 0.0824], ["In", 0.753, 0.7454, 0.0874], ["As", 0.1196, 0.3699, 0.0403], ["As", 0.3835, 0.1216, 0.0351], ["As", 0.099, 0.8724, 0.0461], ["As", 0.3841, 0.6358, 0.0333], ["As", 0.6046, 0.3776, 0.0412], ["As", 0.8913, 0.1385, 0.0407], ["As", 0.6044, 0.8758, 0.0496], ["As", 0.8925, 0.6286, 0.043], ["Al", 0.0352, 0.226, 0.9933], ["In", 0.2205, 0.9956, 0.0007], ["Al", 0.9671, 0.7874, 0.9974], ["In", 0.2599, 0.4802, 0.992], ["Al", 0.4765, 0.2753, 0.9939], ["In", 0.7685, 0.973, 0.0161], ["Al", 0.5319, 0.777, 0.9929], ["In", 0.7307, 0.5249, 0.0043], ["N", 0.1614, 0.2511, 0.9062], ["Mg", 0.5337, 0.6416, 0.9301], ["Si", 0.9929, 0.3634, 0.7016], ["Si", 0.3954, 0.8148, 0.4963], ["N", 0.573, 0.9457, 0.7636], ["O", 0.9905, 0.6824, 0.4997], ["Mg", 0.1621, 0.1861, 0.5055], ["Mg", 0.0869, 0.7858, 0.8361], ["O", 0.707, 0.09, 0.5258], ["O", 0.8125, 0.4559, 0.6192], ["Mg", 0.8628, 0.5277, 0.6732], ["O", 0.1487, 0.582, 0.4489], ["N", 0.6265, 0.0963, 0.4542], ["Mg", 0.7873, 0.1092, 0.7688], ["O", 0.3857, 0.6589, 0.9032], ["O", 0.1539, 0.7533, 0.889], ["N", 0.0347, 0.2073, 0.607], ["O", 0.6271, 0.6625, 0.9822], ["Si", 0.7128, 0.0962, 0.8632], ["Mg", 0.7593, 0.7222, 0.9521], ["N", 0.4823, 0.1766, 0.7645], ["Mg", 0.1444, 0.0747, 0.9155], ["Si", 0.7155, 0.3526, 0.6194], ["Mg", 0.4983, 0.6127, 0.7754], ["O", 0.6156, 0.3519, 0.7332], ["N", 0.1906, 0.0369, 0.8575], ["O", 0.0005, 0.4295, 0.7935], ["O", 0.7586, 0.0469, 0.8203], ["O", 0.2222, 0.9005, 0.9441], ["Mg", 0.8862, 0.3175, 0.8581], ["O", 0.7908, 0.7336, 0.8371], ["N", 0.7591, 0.7811, 0.49], ["O", 0.5842, 0.6224, 0.8354], ["Mg", 0.1381, 0.1505, 0.7143], ["Si", 0.5519, 0.8239, 0.7383], ["Mg", 0.2548, 0.483, 0.4784], ["O", 0.7615, 0.9812, 0.8912], ["Mg", 0.3889, 0.3032, 0.502], ["O", 0.3976, 0.6638, 0.5905], ["O", 0.373, 0.0184, 0.8049], ["Mg", 0.0475, 0.0371, 0.824], ["Si", 0.5509, 0.0647, 0.7361], ["O", 0.4127, 0.9488, 0.6232], ["Mg", 0.1798, 0.2108, 0.8495], ["O", 0.9871, 0.3162, 0.9568], ["Mg", 0.3036, 0.9375, 0.7515], ["Si", 0.35, 0.147, 0.7859], ["O", 0.9982, 0.4136, 0.8867], ["Mg", 0.1635, 0.8042, 0.6949], ["O", 0.8338, 0.9704, 0.666], ["O", 0.0, 0.8584, 0.7026], ["Mg", 0.4305, 0.7152, 0.8513], ["Mg", 0.0595, 0.5734, 0.7603], ["O", 0.4542, 0.9201, 0.4705], ["Si", 0.9986, 0.1259, 0.5681], ["O", 0.0054, 0.1995, 0.5285], ["O", 0.9675, 0.4289, 0.4731], ["Mg", 0.6804, 0.8999, 0.6532], ["O", 0.5925, 0.4767, 0.9264], ["Mg", 0.9245, 0.7887, 0.6523], ["Mg", 0.8739, 0.592, 0.8196], ["O", 0.9042, 0.9949, 0.4666], ["O", 0.4194, 0.4849, 0.6398], ["O", 0.4353, 0.3729, 0.5555], ["Si", 0.9809, 0.2927, 0.7834], ["Mg", 0.7088, 0.1442, 0.5804], ["N", 0.2055, 0.6513, 0.7273], ["O", 0.9667, 0.8926, 0.818], ["O", 0.8539, 0.3482, 0.6979], ["O", 0.4786, 0.0838, 0.5609], ["Mg", 0.9397, 0.263, 0.4806], ["Mg", 0.1599, 0.6933, 0.5094], ["O", 0.5933, 0.8326, 0.8544], ["N", 0.5693, 0.0839, 0.8649], ["O", 0.0788, 0.0098, 0.5571], ["Mg", 0.4856, 0.2296, 0.8524], ["O", 0.8732, 0.0756, 0.5829], ["O", 0.6279, 0.0222, 0.6146], ["O", 0.4622, 0.0362, 0.7019], ["O", 0.8329, 0.5632, 0.9526], ["Si", 0.1073, 0.8267, 0.927], ["O", 0.2346, 0.3238, 0.6031], ["O", 0.2531, 0.1193, 0.7542], ["O", 0.9177, 0.8485, 0.5457], ["O", 0.8695, 0.7001, 0.7552], ["O", 0.7719, 0.7871, 0.6216], ["Mg", 0.27, 0.7123, 0.7814], ["Mg", 0.3648, 0.8255, 0.5865], ["N", 0.8409, 0.8603, 0.9764], ["N", 0.525, 0.3808, 0.8086], ["O", 0.2605, 0.9359, 0.6951], ["Mg", 0.2293, 0.5996, 0.9001], ["O", 0.043, 0.2822, 0.7377], ["O", 0.2763, 0.7727, 0.4766], ["N", 0.2107, 0.8608, 0.7998], ["O", 0.5644, 0.2583, 0.9522], ["Si", 0.1452, 0.2649, 0.6334], ["N", 0.0256, 0.21, 0.8191], ["Si", 0.3493, 0.6035, 0.6304], ["Mg", 0.9426, 0.8448, 0.7639], ["Mg", 0.9717, 0.3933, 0.6077], ["O", 0.219, 0.3418, 0.5064], ["N", 0.3574, 0.7045, 0.6661], ["O", 0.775, 0.2533, 0.4758], ["O", 0.2548, 0.5653, 0.5285], ["O", 0.672, 0.1257, 0.7246], ["Mg", 0.6588, 0.4735, 0.8259], ["O", 0.0393, 0.4846, 0.5661], ["Mg", 0.749, 0.5087, 0.9077], ["O", 0.4113, 0.4402, 0.465], ["O", 0.6226, 0.5929, 0.4498], ["Si", 0.0758, 0.3567, 0.9221], ["N", 0.9701, 0.6276, 0.64], ["Mg", 0.581, 0.9402, 0.9032], ["O", 0.8423, 0.2753, 0.7749], ["Mg", 0.406, 0.0359, 0.515], ["Si", 0.7495, 0.6384, 0.7476], ["O", 0.4777, 0.7108, 0.5079], ["N", 0.4125, 0.7729, 0.7428], ["N", 0.3924, 0.3804, 0.9646], ["O", 0.0275, 0.9351, 0.913], ["O", 0.6855, 0.6767, 0.9015], ["Mg", 0.5344, 0.9671, 0.8217], ["O", 0.3206, 0.1513, 0.4864], ["Mg", 0.003, 0.5685, 0.9522], ["O", 0.3585, 0.8852, 0.5351], ["Si", 0.9278, 0.981, 0.7009], ["N", 0.0486, 0.7327, 0.9577], ["Si", 0.2739, 0.944, 0.8347], ["Mg", 0.3388, 0.0792, 0.6662], ["N", 0.5105, 0.8364, 0.9454], ["O", 0.3697, 0.613, 0.811], ["Si", 0.5732, 0.3761, 0.5444], ["Mg", 0.7748, 0.4054, 0.7452], ["Mg", 0.6973, 0.2526, 0.6879], ["Mg", 0.2867, 0.366, 0.9115], ["Mg", 0.4207, 0.5764, 0.5412], ["O", 0.8811, 0.99, 0.7451], ["O", 0.5709, 0.2791, 0.5067], ["O", 0.2142, 0.5726, 0.625], ["N", 0.6626, 0.3176, 0.5762], ["N", 0.0694, 0.3664, 0.6603], ["Mg", 0.0861, 0.479, 0.8417], ["O", 0.9972, 0.8855, 0.613], ["Si", 0.0425, 0.8789, 0.5691], ["Mg", 0.3566, 0.8269, 0.9184], ["Mg", 0.9082, 0.1294, 0.6405], ["O", 0.9957, 0.4988, 0.7145], ["Mg", 0.3802, 0.4563, 0.835], ["Si", 0.8736, 0.7396, 0.5166], ["O", 0.0436, 0.632, 0.8164], ["Si", 0.3507, 0.6617, 0.7132], ["O", 0.3695, 0.8728, 0.8608], ["O", 0.7733, 0.2298, 0.6347], ["O", 0.1308, 0.7756, 0.5622], ["Mg", 0.8165, 0.9005, 0.8397], ["Mg", 0.0871, 0.6286, 0.5946], ["O", 0.7366, 0.5678, 0.7075], ["O", 0.1088, 0.1096, 0.9746], ["Mg", 0.7616, 0.9642, 0.4875], ["O", 0.3294, 0.2371, 0.8207], ["Si", 0.5391, 0.3073, 0.7687], ["Si", 0.6665, 0.1801, 0.4931], ["Si", 0.4926, 0.058, 0.6061], ["O", 0.7753, 0.2114, 0.8749], ["Mg", 0.6352, 0.6468, 0.5043], ["Mg", 0.8777, 0.9579, 0.9304], ["O", 0.8301, 0.6321, 0.5447], ["Mg", 0.8242, 0.6325, 0.6017], ["O", 0.7964, 0.4707, 0.8552], ["O", 0.4444, 0.3504, 0.8888], ["Si", 0.6672, 0.716, 0.8563], ["O", 0.2128, 0.1852, 0.6648], ["Mg", 0.1966, 0.4243, 0.5563], ["Mg", 0.5325, 0.4821, 0.6833], ["Mg", 0.4023, 0.3269, 0.6114], ["O", 0.7476, 0.5355, 0.7806], ["O", 0.6295, 0.3777, 0.6555], ["N", 0.1525, 0.48, 0.9396], ["O", 0.4453, 0.1683, 0.6305], ["O", 0.9991, 0.0923, 0.6893], ["O", 0.4389, 0.5539, 0.7242], ["Mg", 0.8335, 0.9152, 0.5927], ["O", 0.6331, 0.7143, 0.7562], ["O", 0.5862, 0.5096, 0.5329], ["Mg", 0.1102, 0.5479, 0.6705], ["O", 0.5816, 0.8351, 0.6921], ["Mg", 0.9515, 0.5236, 0.52], ["Mg", 0.4157, 0.8679, 0.6766], ["O", 0.0892, 0.1468, 0.4534], ["O", 0.239, 0.4691, 0.8625], ["Si", 0.5059, 0.3702, 0.9318]]}, "definitions": "The barrier for holes is the channel's valence edge less the insulator's, and that for electrons is the insulator's conduction edge less the channel's. By our own rule, the glass's valence edge passes over one filled level for every 20 anions, which in oxides usually puts it 0.2 to 0.7 eV under the highest, and with nitrogen can put it further. Its conduction edge passes over up to as many empty levels that are spread over fewer than ten atoms.", "run_times": ["r²SCAN and HSE06 on the channel's crystal in our DFT code (8 atoms): 322 s on 16 vCPUs (Intel Xeon).", "melt, quench and vibrations of the glass with PET-MAD, 6 runs (131 atoms): 1,173 to 3,138 s each on 4 vCPUs (AMD EPYC, Intel Xeon).", "r²SCAN relaxation of the glass in our DFT code, 6 runs (131 atoms): 105 to 505 s each on 16 vCPUs (AMD EPYC, Intel Xeon).", "levels of the glass in our DFT code, once with HSE06 and twice with dielectric-dependent PBE0, 6 runs (131 atoms): 278 to 562 s each on 16 vCPUs (AMD EPYC, Intel Xeon).", "melt and quench of the insulator on the channel with PET-MAD, 10 runs (280 atoms): 535 to 1,618 s each on 16 vCPUs (AMD EPYC, Intel Xeon).", "r²SCAN relaxation of the stack in our DFT code, 10 runs (280 atoms): 223 to 1,150 s each on 16 vCPUs (AMD EPYC, Intel Xeon)."]}